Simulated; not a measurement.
{"formula": "Mg2AlSi", "space_group": "P2_1/m", "property": "electric field gradients and quadrupole couplings", "method": {"name": "r²SCAN", "program": "dft", "known_error": "In our tests on 74 crystals, 83 quadrupole couplings of various elements lay typically 10% from the measured ones, and within 25% four times in five, though small ones can be far off."}, "notes": ["The gradients are for atoms at rest. Vzz is the tensor's principal value of largest size. A coupling is the size of eQVzz/h, for the isotope's tabulated quadrupole moment Q (Stone, IAEA, INDC(NDS)-0833, 2021). A site's number counts its element's sites in the structure's order."], "caution": "Some of these results are doubtful; see the notes after them.", "values": {"sites": {"Mg1": {"Vzz_1e21_V_per_m2": -0.76, "asymmetry": 0.45, "isotope": "25Mg", "quadrupole_coupling_size_MHz": 3.67, "highest_NQR_line_MHz": 1.06}, "Mg2": {"Vzz_1e21_V_per_m2": 0.38, "asymmetry": 0.27, "isotope": "25Mg", "quadrupole_coupling_size_MHz": 1.84, "highest_NQR_line_MHz": 0.546}, "Al": {"Vzz_1e21_V_per_m2": -1.32, "asymmetry": 0.73, "Vzz_axis": "at 63° to its shortest bond (to Si)", "isotope": "27Al", "quadrupole_coupling_size_MHz": 4.68, "highest_NQR_line_MHz": 1.29}, "Si": {"Vzz_1e21_V_per_m2": -1.17, "asymmetry": 0.89}}}, "structure": {"cell": {"a": 5.686, "b": 3.908, "c": 6.948, "beta": 100.29}, "sites": [["Mg", "2e", 0.1124, 0.25, 0.3772], ["Mg", "2e", 0.7182, 0.25, 0.9192], ["Al", "2e", 0.5929, 0.25, 0.3535], ["Si", "2e", 0.1988, 0.25, 0.7909]], "relaxed_in": "r²SCAN", "starting_structure": "a guess, made by putting other elements into a known structure and scaling its cell"}, "ground_state": {"method": "r²SCAN", "program": "dft", "energy_above_hull_meV_per_atom": 143, "magnetic_order": "none"}, "notes_on_the_results": {"notes": ["By Löwdin's projections, Al's p orbital along the axis of Vzz holds 1.07 electrons, and the two across it 0.82 each on average. These counts move charge from anions to cations, so they compare only between sites with like neighbours, and to about 0.03 electron. In our tests such counts followed large changes of a gradient, but not always those of about 10%.", "At Mg1, Mg2 and Si, a coarser mesh of k-points may change the gradient by up to a quarter, or by 0.04 × 10²¹ V/m² where it is small.", "Where the asymmetry is near 1, Vzz's sign and axis say little.", "The remaining notes are on the crystal's structure and ground state.", "The crystal's relaxation moved far from the starting structure."]}, "run_times": {"this_property": ["r²SCAN single point with electric field gradients, 2 runs (8 atoms): 11 s (1,232 k-points) and 16 s (2,520 k-points) on 16 vCPUs (AMD EPYC).", "r²SCAN single point (8 atoms, 588 k-points): 8 s on 16 vCPUs (AMD EPYC).", "Together these used 9.3 vCPU-minutes."]}}